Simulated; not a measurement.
{"formula": "LaRhTeO6", "space_group": "P-31c", "property": "band gap under pressure", "method": {"name": "r²SCAN, from cells of slightly less and more volume with the shape and atoms relaxed, at 0 K", "program": "dft", "known_error": "In our tests of r²SCAN on nine mostly stiff crystals without moments, the gap's dE/d ln V was on average 1.0 eV from the measured one and its dE/dP 7 meV per GPa, though a soft crystal's error per GPa can be many times that."}, "notes": ["The slopes leave out spin–orbit coupling, which can change them.", "The remaining notes are on the crystal's structure and ground state.", "In our tests on compounds of Rh, Ir, Pd, Pt or Au with oxygen or a halogen, the gap in r²SCAN was typically 30 to 50% narrower than HSE06's, which may itself be too wide."], "values": {"gap_slope_with_pressure_meV_per_GPa": 21.1, "gap_slope_with_log_volume_eV": -3.06, "least_direct_gap_slope_with_log_volume_eV": -2.99, "hydrostatic_bulk_modulus_GPa": 145}, "structure": {"cell": {"a": 5.238, "c": 10.396}, "sites": [["La", "2b", 0, 0, 0], ["Rh", "2c", "1/3", "2/3", 0.25], ["Te", "2d", "2/3", "1/3", 0.25], ["O", "12i", 0.0135, 0.3723, 0.6457]], "relaxed_in": "r²SCAN", "starting_structure": "a calculated one from the Alexandria database"}, "ground_state": {"method": "r²SCAN", "program": "dft", "energy_above_hull_meV_per_atom": 0, "band_gap_eV": 2.55, "band_gap_with_spin_orbit_eV": 2.51, "magnetic_order": "none"}, "notes_on_the_results": {"notes": ["With 2% less and more volume (steps of 0.02 in ln V), and the shape and atoms relaxed, the pressure changes by +3.02 and −2.78 GPa, which is a bulk modulus of 145 GPa. Each 1% of volume changes a by 0.22% and c by 0.56%.", "The r²SCAN gap changes by +61 meV when squeezed and by −61 meV when stretched, so dE/d ln V is −3.06 eV and dE/dP is 21.1 meV per GPa.", "The least direct gap changes by +60 meV when squeezed and by −60 meV when stretched, so its dE/d ln V is −2.99 eV and its dE/dP is 20.6 meV per GPa."]}, "run_times": {"this_property": ["r²SCAN relaxation in a fixed cell, 5 runs (18 atoms, 196 k-points): from 10 s (1 step) to 15 s (4 steps) on 16 vCPUs (AMD EPYC), summing to 62 s.", "r²SCAN single point with band energies, 3 runs (18 atoms, 48 k-points, bands at 35 k-points): 17 to 18 s each on 4 vCPUs (AMD EPYC), summing to 52 s.", "Together these used 20 vCPU-minutes."]}}